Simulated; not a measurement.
{"material": "amorphous SiO₂/largely crystalline HfO₂ with an oxide layer of 50% Gd and 50% Ge", "family": "dipole layers between amorphous silica and largely crystalline hafnia", "design": {"dopant": "Ge", "codopant": "Gd", "share": 50}, "added_cations_1e14_per_cm2": {"Gd": 3.63, "Ge": 3.63}, "method": "Learned potentials made this structure. NEP89 quenched the two films, and PET-MAD relaxed them, and then, with every mass set to 25 u, melted the middle of the stack at 5000 K, held it at 3200 K for 4.5 ps, cooled it to 1400 K in 9 ps and then to 100 K, and relaxed it. r²SCAN in VASP at 420 eV (PAW, Γ point, dipole correction) then relaxed it for up to 12 steps, towards 0.12 eV/Å. Atoms tagged 0 stayed where the potentials put them, and those tagged 2 moved as one body. A threshold shift is the vacuum step of a blank, which is the same stack with a layer of HfO₂, less this stack's. The learned potential is poor for open 4f shells, so it melted Y in place of Gd, and only the DFT relaxation tells the two apart. There Gd is trivalent, with its 4f electrons held in the core, so their levels are left out of the gap. Our DFT code has no PAW file of Eu, Gd or Yb with 4f in the core, so VASP calculated these cells. The undoped ones are our DFT code's.", "check_against_measurements": "This method missed its check: for six elements, differences between mean shifts were 0.32 V off, where 0.25 was allowed and predicting no change gives 0.44. That supports a large change's direction, and not its size. The other quantities are unchecked. Measured with Gd alone, in other stacks: about −0.35 V from a cap of unknown dose, though +0.11 V without the gate's silicon overlayer (Caraveo-Frescas et al., Applied Physics Letters, 2012). No measured shift was compared for Ge.", "limits": "There is no silicon channel, gate metal or fixed charge, and the layer was put at the interface by hand. The potentials have no explicit long-range electrostatics. PET-MAD's energies favour large dipoles more than r²SCAN's do, so it probably exaggerates differences between layers. The slab's free faces can set its gap. The melt's height is fixed by an assumed volume for each oxide, which the added thickness mostly repeats.", "note": "This is one small glass. Its step scatters from glass to glass by 0.6 to 1.2 V, depending on the layer, so only the mean of many is a prediction. A state's shares are of its weight inside VASP's PAW spheres, and another division would give other shares.", "zero_of_the_shifts": "The blank only adds HfO₂ to HfO₂, which should shift nothing, yet its vacuum step lies 0.26 ± 0.05 V from that of the stack with no layer, for an unknown cause. So the zero of these shifts is unsure by about that much, and those from the blank were mostly more negative than the measured ones.", "threshold_shift_of_all_cells_V": {"mean": -0.28, "standard_error": 0.069, "cells": 125, "mean_from_the_stack_with_no_layer": -0.024}, "r2SCAN": {"vacuum_step_hafnia_less_silica_eV": -0.472, "slab_gap_eV": 3.918, "highest_filled_state_shares": {"O": 0.95, "Si": 0.0, "Hf": 0.05, "Gd": 0.0, "Ge": 0.0}, "lowest_empty_state_shares": {"O": 0.35, "Si": 0.0, "Hf": 0.27, "Gd": 0.14, "Ge": 0.24}, "threshold_shift_V": -1.116, "largest_force_left_eV_per_angstrom": 0.117, "dopants": {"Gd": {"effective_coordination_number": 5.39, "oxygen_bond_angstrom": 2.317, "share_of_its_oxygens_on_Si": 0.37, "share_of_its_oxygens_on_Hf": 0.58}, "Ge": {"effective_coordination_number": 4.27, "oxygen_bond_angstrom": 1.787, "share_of_its_oxygens_on_Si": 0.22, "share_of_its_oxygens_on_Hf": 0.67}}, "Si_O_Si_bridges": 42, "oxygens_on_one_Si": 12, "O_O_bonds": 0}, "structure_from_the_learned_potentials": {"cell_angstrom": [10.5, 10.5, 29.0], "elements": "O Si O O Si O O O O O O O Si Si O O Si Si O O Si O O O O O O Si Si O Si Si O Si Si Si O Si O O O Si Si O O O O O Si Si O O Si Si O O O O O O Si O O O O Si O O O O Si O O O O Hf O O Hf O O O O O O O Hf O O O O O O Hf O O O O Hf O O O Hf Hf O O Hf Hf O O O O O O O O Hf O Hf O Hf Hf O Hf O Hf O Hf O Hf Hf O Hf O O Hf O Hf Hf O O Hf O Hf O O Gd O O Gd O O O Gd O Gd Ge Ge O O Ge O O O O Ge", "tags": "1110101000100111000001001001111110110001010111110001001000010100101100101222221122111122212121221122121111222111111212221222212121112121222112111111111111111111111111", "positions_angstrom": [[2.851, 5.657, 10.077], [10.336, 2.165, 12.702], [9.105, 0.615, 20.169], [10.174, 3.996, 5.194], [8.253, 6.333, 16.581], [6.128, 1.006, 5.671], [5.699, 1.361, 10.25], [4.032, 7.667, 8.295], [0.287, 7.834, 7.509], [8.171, 8.088, 7.859], [5.202, 10.499, 12.734], [9.475, 1.37, 5.585], [5.433, 10.312, 6.566], [3.608, 4.355, 9.517], [9.816, 8.456, 9.851], [10.453, 8.966, 12.312], [9.619, 8.668, 8.259], [2.504, 10.096, 6.827], [2.319, 4.42, 5.572], [2.261, 8.677, 6.025], [0.765, 8.012, 5.965], [6.878, 6.991, 9.921], [1.303, 0.606, 6.454], [10.314, 9.224, 5.354], [8.649, 7.118, 11.854], [5.412, 8.695, 6.248], [7.575, 3.194, 5.495], [2.268, 6.684, 11.158], [4.73, 0.453, 11.246], [5.109, 4.28, 10.189], [7.056, 6.929, 11.532], [8.864, 2.558, 10.161], [9.987, 3.699, 9.699], [4.936, 7.294, 6.991], [6.284, 3.952, 11.271], [2.688, 2.785, 11.651], [6.409, 2.52, 7.798], [6.594, 1.3, 8.859], [6.242, 6.45, 7.438], [1.205, 2.867, 12.21], [8.523, 5.543, 8.417], [10.03, 7.786, 11.315], [10.264, 0.127, 6.238], [8.16, 1.368, 9.277], [3.416, 1.342, 11.726], [2.496, 8.133, 10.471], [6.779, 5.364, 12.028], [6.084, 7.818, 12.389], [9.132, 2.937, 5.902], [0.816, 5.0, 5.826], [6.099, 10.469, 8.049], [0.317, 0.898, 13.572], [6.217, 2.586, 6.173], [9.75, 4.507, 8.291], [3.067, 6.577, 12.585], [9.269, 3.171, 7.506], [0.504, 5.069, 7.424], [4.152, 6.164, 6.114], [0.719, 6.55, 5.261], [4.416, 9.675, 10.28], [3.755, 4.588, 6.345], [2.753, 3.114, 10.076], [2.544, 9.824, 8.419], [3.454, 4.271, 7.908], [0.65, 6.6, 11.313], [7.463, 6.754, 8.431], [7.607, 3.53, 10.473], [9.516, 1.724, 11.372], [3.888, 0.28, 6.425], [4.923, 3.544, 5.846], [3.42, 8.807, 9.336], [9.679, 10.195, 7.701], [4.569, 5.936, 14.656], [2.8, 2.49, 21.786], [0.074, 2.482, 21.981], [4.204, 7.731, 22.277], [2.832, 0.733, 23.737], [8.084, 0.734, 23.738], [0.789, 5.254, 16.283], [9.022, 9.332, 17.962], [0.068, 5.978, 21.986], [8.078, 4.232, 23.752], [4.069, 4.189, 20.16], [9.701, 2.508, 18.152], [1.258, 9.351, 18.726], [4.095, 0.981, 16.05], [9.451, 4.229, 22.277], [2.828, 4.23, 23.747], [0.394, 0.727, 23.796], [1.7, 5.442, 14.607], [2.792, 5.976, 21.789], [4.292, 6.175, 17.786], [8.042, 5.976, 21.791], [7.806, 5.719, 19.708], [8.051, 2.492, 21.791], [0.075, 9.476, 21.978], [6.776, 1.386, 19.171], [3.946, 7.549, 19.991], [1.542, 2.481, 23.369], [8.081, 7.729, 23.742], [2.196, 4.546, 17.643], [5.64, 7.736, 23.806], [5.082, 7.884, 18.4], [8.345, 9.709, 16.097], [6.806, 5.731, 16.997], [2.884, 1.755, 18.737], [4.204, 4.233, 22.276], [6.793, 2.484, 23.374], [5.321, 9.481, 21.985], [7.996, 7.723, 15.841], [6.37, 9.5, 17.698], [2.217, 9.25, 14.138], [9.18, 7.913, 20.168], [3.663, 3.569, 15.19], [9.19, 5.35, 15.65], [0.39, 7.73, 23.801], [5.156, 4.744, 16.32], [5.644, 0.733, 23.799], [9.456, 7.727, 22.274], [5.637, 4.232, 23.805], [7.892, 9.564, 19.601], [4.21, 0.734, 22.273], [2.829, 7.729, 23.744], [6.788, 5.982, 23.377], [5.325, 2.485, 21.984], [8.393, 2.494, 19.627], [5.318, 5.984, 21.99], [2.769, 10.424, 19.517], [2.799, 9.48, 21.788], [2.992, 5.72, 19.409], [0.074, 7.748, 18.685], [4.496, 0.669, 20.246], [1.541, 9.477, 23.369], [0.796, 3.173, 16.025], [8.051, 9.48, 21.789], [5.05, 2.517, 19.439], [0.387, 4.228, 23.803], [9.461, 0.729, 22.271], [6.791, 9.481, 23.371], [3.784, 9.544, 18.041], [6.729, 7.595, 19.494], [1.537, 5.976, 23.373], [9.033, 6.308, 18.043], [2.737, 2.569, 16.866], [9.22, 4.358, 20.179], [6.769, 4.013, 19.491], [5.342, 1.857, 14.247], [9.424, 3.186, 13.513], [0.955, 7.23, 16.853], [7.852, 4.402, 13.929], [4.685, 3.223, 17.585], [3.513, 3.878, 12.561], [6.426, 3.566, 15.272], [2.018, 9.216, 16.404], [6.527, 0.072, 15.335], [4.378, 8.288, 13.56], [0.56, 9.692, 13.755], [5.189, 10.129, 16.454], [4.416, 8.659, 15.804], [10.219, 9.281, 15.238], [10.337, 1.822, 16.688], [1.181, 6.418, 19.523], [1.364, 0.871, 16.712], [6.191, 3.034, 12.595], [8.984, 1.102, 15.93], [3.243, 5.035, 13.882]]}, "structure_after_r2SCAN": {"cell_angstrom": [10.5, 10.5, 29.0], "elements": "O Si O O Si O O O O O O O Si Si O O Si Si O O Si O O O O O O Si Si O Si Si O Si Si Si O Si O O O Si Si O O O O O Si Si O O Si Si O O O O O O Si O O O O Si O O O O Si O O O O Hf O O Hf O O O O O O O Hf O O O O O O Hf O O O O Hf O O O Hf Hf O O Hf Hf O O O O O O O O Hf O Hf O Hf Hf O Hf O Hf O Hf O Hf Hf O Hf O O Hf O Hf Hf O O Hf O Hf O O Gd O O Gd O O O Gd O Gd Ge Ge O O Ge O O O O Ge", "tags": "1110101000100111000001001001111110110001010111110001001000010100101100101222221122111122212121221122121111222111111212221222212121112121222112111111111111111111111111", "positions_angstrom": [[2.787, 5.598, 10.054], [10.357, 2.186, 12.653], [8.956, 0.674, 19.94], [10.174, 3.996, 5.194], [8.179, 6.406, 16.412], [6.128, 1.006, 5.671], [5.678, 1.358, 10.226], [4.032, 7.667, 8.295], [0.287, 7.834, 7.509], [8.171, 8.088, 7.859], [5.227, 10.465, 12.686], [9.475, 1.37, 5.585], [5.433, 10.312, 6.566], [3.591, 4.322, 9.504], [9.805, 8.419, 9.834], [10.394, 8.998, 12.228], [9.619, 8.668, 8.259], [2.504, 10.096, 6.827], [2.319, 4.42, 5.572], [2.261, 8.677, 6.025], [0.765, 8.012, 5.965], [6.863, 7.009, 9.904], [1.303, 0.606, 6.454], [10.314, 9.224, 5.354], [8.651, 7.056, 11.826], [5.412, 8.695, 6.248], [7.575, 3.194, 5.495], [2.248, 6.659, 11.121], [4.732, 0.434, 11.225], [5.106, 4.279, 10.125], [7.058, 6.919, 11.507], [8.868, 2.557, 10.136], [9.999, 3.702, 9.692], [4.936, 7.294, 6.991], [6.273, 3.946, 11.204], [2.699, 2.765, 11.618], [6.409, 2.52, 7.798], [6.594, 1.3, 8.859], [6.242, 6.45, 7.438], [1.214, 2.904, 12.153], [8.523, 5.543, 8.417], [10.012, 7.759, 11.297], [10.264, 0.127, 6.238], [8.159, 1.352, 9.272], [3.432, 1.327, 11.755], [2.471, 8.103, 10.432], [6.739, 5.359, 11.96], [6.124, 7.826, 12.378], [9.132, 2.937, 5.902], [0.816, 5.0, 5.826], [6.099, 10.469, 8.049], [0.387, 0.921, 13.49], [6.217, 2.586, 6.173], [9.75, 4.507, 8.291], [3.08, 6.558, 12.518], [9.269, 3.171, 7.506], [0.504, 5.069, 7.424], [4.152, 6.164, 6.114], [0.719, 6.55, 5.261], [4.404, 9.654, 10.273], [3.755, 4.588, 6.345], [2.785, 3.035, 10.03], [2.544, 9.824, 8.419], [3.454, 4.271, 7.908], [0.637, 6.583, 11.318], [7.463, 6.754, 8.431], [7.606, 3.533, 10.411], [9.529, 1.721, 11.336], [3.888, 0.28, 6.425], [4.923, 3.544, 5.846], [3.409, 8.797, 9.327], [9.679, 10.195, 7.701], [4.557, 5.943, 14.563], [2.702, 2.546, 21.55], [-0.024, 2.537, 21.745], [4.106, 7.787, 22.04], [2.734, 0.788, 23.501], [7.986, 0.789, 23.502], [0.727, 5.304, 16.132], [8.99, 9.377, 17.764], [-0.03, 6.034, 21.749], [7.98, 4.288, 23.516], [3.965, 4.256, 19.953], [9.53, 2.55, 17.886], [1.229, 9.37, 18.551], [3.96, 0.977, 15.946], [9.353, 4.284, 22.041], [2.73, 4.286, 23.511], [0.295, 0.782, 23.56], [1.664, 5.478, 14.481], [2.694, 6.031, 21.553], [4.218, 6.181, 17.622], [7.943, 6.032, 21.555], [7.71, 5.759, 19.501], [7.953, 2.548, 21.555], [-0.023, 9.532, 21.742], [6.645, 1.521, 18.868], [3.858, 7.594, 19.776], [1.444, 2.536, 23.133], [7.983, 7.785, 23.506], [2.101, 4.593, 17.48], [5.542, 7.792, 23.57], [5.017, 7.891, 18.206], [8.287, 9.744, 15.938], [6.738, 5.782, 16.823], [2.73, 1.781, 18.565], [4.106, 4.288, 22.04], [6.695, 2.54, 23.137], [5.223, 9.536, 21.749], [7.89, 7.783, 15.65], [6.343, 9.536, 17.645], [2.195, 9.234, 14.006], [9.103, 7.975, 19.954], [3.589, 3.601, 15.064], [9.143, 5.425, 15.507], [0.292, 7.785, 23.565], [5.096, 4.758, 16.21], [5.546, 0.788, 23.563], [9.358, 7.783, 22.038], [5.539, 4.288, 23.569], [7.828, 9.555, 19.391], [4.112, 0.79, 22.037], [2.731, 7.785, 23.508], [6.69, 6.037, 23.141], [5.227, 2.541, 21.748], [8.268, 2.545, 19.393], [5.219, 6.04, 21.754], [2.689, 10.476, 19.365], [2.7, 9.535, 21.552], [2.892, 5.775, 19.223], [0.008, 7.801, 18.481], [4.411, 0.737, 20.033], [1.443, 9.532, 23.133], [0.714, 3.235, 15.849], [7.952, 9.535, 21.553], [4.961, 2.583, 19.263], [0.289, 4.284, 23.567], [9.363, 0.784, 22.035], [6.693, 9.537, 23.135], [3.775, 9.632, 17.916], [6.642, 7.591, 19.308], [1.439, 6.032, 23.137], [8.945, 6.41, 17.868], [2.62, 2.604, 16.727], [9.117, 4.392, 19.947], [6.643, 4.092, 19.309], [5.249, 1.863, 14.168], [9.436, 3.186, 13.471], [0.883, 7.277, 16.677], [7.823, 4.401, 13.862], [4.555, 3.24, 17.421], [3.532, 3.888, 12.468], [6.364, 3.56, 15.202], [1.999, 9.266, 16.28], [6.433, 0.111, 15.284], [4.383, 8.28, 13.536], [0.537, 9.708, 13.656], [5.114, 10.188, 16.437], [4.437, 8.641, 15.791], [10.151, 9.298, 15.107], [10.228, 1.87, 16.446], [1.081, 6.464, 19.315], [1.25, 0.917, 16.524], [6.189, 3.016, 12.512], [8.894, 1.129, 15.662], [3.219, 5.042, 13.794]]}, "run_times": ["melt and quench of 2 cells with the learned potential PET-MAD, 64 runs (166 atoms): 2,104 to 4,694 s each on 4 vCPUs (AMD EPYC, Intel Xeon).", "r²SCAN relaxation in VASP, 128 runs (166 atoms): 551 to 18,823 s each on 16 vCPUs (AMD EPYC, Intel Xeon).", "HSE06 single point in VASP, 4 runs (166 atoms): 1,430 to 2,333 s each on 16 vCPUs (AMD EPYC, Intel Xeon)."]}